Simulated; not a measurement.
{"formula": "ScZr3N4", "space_group": "Pm-3m", "property": "phonon-limited electrical resistivity", "method": {"name": "Harmonic phonons and their coupling to the electrons by linear response in r²SCAN, without spin–orbit coupling, and then the Boltzmann equation, whose result our own script scales to the converged plasma energy", "program": "dft", "known_error": "In our tests it gave 0.35 to 1.6 times the measured resistivities of 37 compounds, and typically 0.85 times."}, "notes": ["The mesh of phonons stands for a supercell 16 Å wide. The electrons' smearing of 0.4 eV, with which the phonons were calculated, can hide a weak charge-density wave. For the sums over the Fermi surface, the phonons and their coupling were interpolated onto a much denser mesh.", "The wire is a square one along an edge of the cubic cell, whose walls scatter every electron diffusely. Wires in other directions may differ: in our two tests on cubic metals, they gave up to 7% more in NiAl, and about twice as much in ReO₃.", "In our tests on 20 superconductors, λ in r²SCAN was typically 1.5 times the value inferred from experiment."], "values": {"resistivity_300K_microohm_cm": 13, "resistivity_rise_300K_percent_per_K": 0.45, "resistivity_77K_microohm_cm": 0.94, "resistivity_of_8nm_wire_along_best_of_three_axes_300K_microohm_cm": 20, "current_weighted_mean_free_path_300K_nm": 6.8, "drude_lifetime_300K_fs": 6.5, "electronic_thermal_conductivity_by_wiedemann_franz_300K_W_per_m_K": 58, "plasma_energy_eV": 7.7, "root_mean_square_fermi_speed_1e6_m_per_s": 0.98, "states_of_both_spins_at_fermi_level_per_eV_per_atom": 0.28, "electron_phonon_coupling_lambda": 0.6, "transport_electron_phonon_coupling": 0.8, "phonon_energy_below_which_half_of_the_transport_coupling_lies_meV": 28, "phonon_energy_below_which_half_of_the_resistivity_at_77K_lies_meV": 22}, "structure": {"cell": {"a": 4.563}, "sites": [["Sc", "1a", 0, 0, 0], ["Zr", "3c", 0, 0.5, 0.5], ["N", "1b", 0.5, 0.5, 0.5], ["N", "3d", 0.5, 0, 0]], "relaxed_in": "r²SCAN", "starting_structure": "a calculated one from the Alexandria database"}, "ground_state": {"method": "r²SCAN", "program": "dft", "energy_above_hull_meV_per_atom": 5, "magnetic_order": "none"}, "notes_on_the_results": {"notes": ["In μΩ cm, the resistivity is 1207 times the transport coupling, λ_tr, over the square of the plasma energy in eV, times 0.83 for how fully 300 K excites the phonons, and times 0.95 for the rest: the current favours the states that scatter least, and the bands change within kT of the Fermi level. The rise with temperature and the value at 77 K are by Ziman's formula, which at 77 K lay 10 to 80% above the full Boltzmann equation in our tests.", "The mean free path isn't scaled to the converged plasma energy, and its convergence with the mesh for the Fermi surface wasn't checked. With an eighth of the points on the mesh for the Fermi surface, the resistivity comes out 3% lower, and the wire's differs by 2%. The full mesh's density of states is within 3% of the converged one. There were 2 runs, in which the phonons' mesh, the k-points and the Fermi surface's mesh stood for supercells of the following widths. At 14, 27 and 82 Å, the softest phonons depended much on their interpolation, and λ was 0.60. The run at 16, 32 and 95 Å gave this result."]}, "run_times": {"this_property": ["r²SCAN single point, 2 runs (8 atoms): 5 s (5×5×5 k-mesh) and 5 s (11×11×11 k-mesh) on 4 vCPUs.", "r²SCAN relaxation (8 atoms, 500 k-points, 2 steps): 5 s on 4 vCPUs (Intel Xeon 6975P-C).", "r²SCAN DFPT electron–phonon coupling with its ground state, Boltzmann resistivity and Eliashberg equations, 2 runs (8 atoms): 5.6 min (6×6×6 k-mesh, 3×3×3 q-mesh, 18×18×18 fine k- and q-mesh) and 6.8 min (256 k-points, 32-point q-mesh, 6,912-point fine k- and q-mesh) on 16 vCPUs (AMD EPYC).", "Together these used 3.3 vCPU-hours."]}}